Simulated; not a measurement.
{"formula": "SiC", "space_group": "P6_3mc", "property": "point defect", "of": {"defect": "interstitial Ar"}, "method": {"name": "HSE06 supercell at one k-point, with the atoms relaxed from where r²SCAN left them after a search in PBEsol, and corrected for its size, with r²SCAN's changes of energy in a larger supercell of 184 atoms", "program": "VASP 6.6.1, with our DFT code for the band gap and the permittivities, and pydefect 0.10.1 for the correction", "known_error": "This sort of defect wasn't checked systematically, but donors' levels deeper than 0.1 eV were 0.3 eV from measured ones on average, and anion vacancies' 0.5 eV; those tests had no larger supercell and no relaxation in the hybrid. This method failed a later check on impurities of many sorts, though it would have passed without the cases in Ge. It missed 11 of 52 measured levels, and we allowed at most a fifth. With each missed one put at a band edge, it was off by 17% of the gap on average, and a guess of mid-gap by 24%. That leaves out 54 more, which it hadn't settled or hadn't been run for. Of the 33 in hosts other than Ge it missed 2, and was off by 9%, against that guess's 24%."}, "notes": ["Charges from +2 to −2 were calculated, in a supercell of 96 atoms whose images lie 10.1 Å apart. There, at one mean-value k-point, away from Γ, VASP relaxed 24 defect structures with PBEsol, and then, with r²SCAN, the best at each charge that the defect held. A relaxation stops, often at its first step in the second functional, once it is predicted to gain under 4 meV more in the first or 8 meV in the second, and that gain is counted. One that runs out of steps may have up to 50 meV left. The size correction (after Kumagai and Oba) uses a static permittivity of 9.8 to 10.4 by axis.", "Each charge's spin was chosen at a k-point that splits degenerate levels, and in PBEsol unless another came close there, so a higher one may be the true one. Only its likeliest places were calculated, so a lower one may have been missed. Only the nearest neighbours are listed, so longer bonds may be left out.", "The remaining notes are on the crystal's structure and ground state.", "A crystal with this formula and space group has been made, but this one began from another, predicted structure, and needn't have the same arrangement of atoms.", "The gap in r²SCAN is typically 20 to 30% too narrow, by our tests."], "caution": "Some of these results are doubtful; see the notes after them.", "structure": {"cell": {"a": 3.078, "c": 10.076}, "sites": [["Si", "2a", 0, 0, 0], ["Si", "2b", "1/3", "2/3", 0.2501], ["C", "2a", 0, 0, 0.1874], ["C", "2b", "1/3", "2/3", 0.4381]], "relaxed_in": "r²SCAN", "starting_structure": "a calculated one from the Alexandria database"}, "values": {"host_band_gap_eV": 3.14, "stable_charges": [2, 1, 0], "transition_levels": [{"charges": "+2/+1", "above_valence_band_eV": 1.43, "below_conduction_band_eV": 1.72}, {"charges": "+1/0", "above_valence_band_eV": 1.65, "below_conduction_band_eV": 1.49}]}, "ground_state": {"method": "r²SCAN", "program": "our DFT code", "energy_above_hull_meV_per_atom": 0, "magnetic_order": "none"}, "notes_on_the_results": {"notes": ["Where this defect is positive, the Ar atom itself probably stays neutral, and the carriers lie mostly on the host's atoms, so those levels aren't Ar's own. It wasn't tested whether the same distortion would hold them without the Ar, and no barrier to it was calculated.", "VASP then relaxed the perfect cell and three of the defect's structures in HSE06, on the same lattice. The perfect cell's atoms hardly moved. The valence-band top is the perfect cell's highest level, moved by r²SCAN's step from its k-point to the true top, and the gap of 3.1 eV is HSE06's by our DFT code.", "With r²SCAN, VASP also relaxed the states that are stable or nearly so in a larger supercell, of 184 atoms whose images lie 13.0 Å apart, and corrected them likewise. That changed their energies by −0.14 eV at +2, −0.10 eV at +1 and −0.05 eV at 0. HSE06 wasn't run in that cell, and its energies at those charges are given the same changes.", "As the Fermi level rises through the gap, the defect's charge goes from +2 to +1, then 0. (+2/+1) lies 1.43 eV above the valence-band top and 1.72 eV below the conduction-band bottom. (+1/0) lies 1.65 eV above the valence-band top and 1.49 eV below the conduction-band bottom. No negative state was found to be stable in the gap.", "Counting from the valence-band top, the study from r²SCAN's energies, in the same gap, has (+2/+1) at 1.43 eV; (+1/0) at 1.88 eV.", "At a charge of 0, it has 6 Si at 2.14 to 2.52 Å and 6 C at 2.24 to 2.43 Å. At a charge of +1, with one unpaired electron and 61% of the atoms' spin on one C, it has 1 Si at 1.98 Å and 1 C at 2.00 Å, and one C atom has moved 1.1 Å away from it. At a charge of +2, it has 1 C at 1.74 Å and 1 Si at 2.11 Å, and one Si atom has moved 1.1 Å away from it.", "The defect's own relaxation in HSE06 gained 0.02 eV at +2, 0.01 eV at +1 and 0.01 eV at 0.", "At a charge of 0 the defect can capture a hole from the valence-band top, which frees 1.65 eV. Its luminescence isn't settled, since with the atoms held the charge of +1 didn't stay on the defect, so these numbers are only for information. The atoms then rearrange, by 23.9 amu^½ Å in mass-weighted distance, and give 1.79 eV to phonons, which is more than that, so it gives off no light. An atom moves by 1.5 Å or more, so that distance is too long if a like site lies nearer. By the forces that set off that motion, the phonons' mean energy is 10 meV, and so the Huang–Rhys factor is 178. The two states' parabolas cross 0.00 eV up, which is the classical barrier to capture without light. Any error in HSE06's gap passes into these energies.", "The charge +1 is stable by only 0.11 eV, which is within this method's error, so it may not be stable at all. HSE06 often makes so wide a gap too narrow, by a few tenths of an eV or, in the widest, by over 2 eV, so levels may lie further from one edge or both than is given, and one just inside the true gap may be missed.", "The functionals r²SCAN, HSE06 and DD-RSH-CAM agree that this defect can turn positive (a donor level), and that it is stable at a charge of +2, +1 and 0. A level counts here however deep it is, and needn't dope the crystal. Of the levels that can be compared, (+1/0) differs most: r²SCAN, HSE06 and DD-RSH-CAM put it 60%, 53% and 54% of the way up their gaps, and differ by 7% of the gap. These results aren't independent: each hybrid starts from r²SCAN's structures and spins and tries no other charge, and r²SCAN takes HSE06's band edges.", "Across a series of dopants between the atoms in this crystal, r²SCAN, HSE06 and DD-RSH-CAM mostly agree on the trend of the levels that all three give as values. Among 19 dopants, 210 pairs of those levels have the same charges and lie at least 5% of the gap apart in some functional, and all three put 181 of these pairs in the same order. That leaves out any level that one of them doesn't settle, on which they may agree less. On whether a dopant can turn positive, negative, both or neither anywhere in the gap, they agree for 19 of the 19 whose stable charges all three give."]}, "run_times": {"this_property": ["Our DFT code, r²SCAN single point (8 atoms, 192 k-points): 10 s on 4 vCPUs (Intel Xeon).", "Our DFT code, HSE06 single point with band energies (8 atoms, 192 k-points, bands at 2 k-points): 10 s on 16 vCPUs (Intel Xeon).", "Our DFT code, r²SCAN single point with band energies (8 atoms, 300 k-points, bands at 4 k-points): 7 s on 4 vCPUs (Intel Xeon).", "Our DFT code, r²SCAN DFPT Γ-point phonons, permittivity and Born charges with their ground state (8 atoms, 192 k-points, further k-points of its own for the field's response): 13 s on 16 vCPUs (Intel Xeon).", "pydefect, finite-size charge corrections, 26 runs: 2 to 3 s each on 4 vCPUs, summing to 55 s.", "Its runs, timed or not, include those on the perfect crystal, and the semilocal search for the defect's structures."]}}